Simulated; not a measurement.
{"material": "amorphous Zn₇₈Ga₁₅In₇ oxide", "family": "amorphous oxide semiconductors", "design": {"base": "Zn", "second": "Ga", "second_percent": 15, "third": "In", "third_percent": 7, "fourth": null, "fourth_percent": 0}, "nominal_atomic_percent": {"Ga": 7.11, "In": 3.32, "O": 52.61, "Zn": 36.97}, "method": "One cell of this glass, which learned potentials quenched from the melt and DFT then relaxed. One cell's values scatter about the glass's. Springs kept the hot anions from pairing. So fast a quench leaves more disorder than a real glass has, and the composition may really crystallise or unmix. VASP then calculated the cells in r²SCAN+rVV10 at one k-point, without spin. A cell counts as relaxed if no force is over 0.15 eV/Å. A learned potential proposes how the ions follow a strain or a field, and directions in which it slides are pinned. That can leave one cell's modulus a fifth too high. The moduli are Voigt's averages, an upper bound. Neighbours are counted within 1.32 times the cation's usual distance to its three nearest anions, and their means are over the cations. The mean bond length averages each kind of bond's median. The formation energy is from the elements' crystals and molecules, whose runs had their own cutoff and k-meshes, with no correction. The electrons' responses are plain r²SCAN's. ε∞ is from our DFT code, by perturbation theory on a 3×3×3 mesh, with the cells as VASP had relaxed them. The ions' part of κ is VASP's, with Born charges from a finite field at one k-point. The spectrum is VASP's, of independent electrons on a 3×3×3 mesh, with the empty bands raised by HSE06's shift. Tauc's line is fitted where α is 30,000 to 200,000 per cm, and no gap is given where it ends well below the cells' lowest transitions. The index is at 633 nm, from our DFT code's ε∞, with that spectrum's dispersion.", "check_against_measurements": {"summary": "Against measurements on dense films and bulk glasses of oxides and oxynitrides, this method's mean error, and its root-mean-square error in a change, were: density 1% low and 5% (45 cases); Young's modulus 18% low and 21% (29 cases); index 1% high and 3% (34 cases); dielectric constant κ 3% low and 37% (76 cases); Tauc gap 13% low and 23% (31 cases, and 1 with no value). Over amorphous materials of all sorts, they were 1% high and 2% for 50 bond lengths, and 1% high and 13% for 53 coordination numbers. No formation energy or thermal conductivity was compared. Those cases had ε∞ from VASP's finite field at one k-point, so the index and κ with our DFT code's ε∞ haven't been compared with measurements.", "properties": {"density": {"bar": "met", "least_change_taken_as_resolved": "12%"}, "Young's modulus": {"bar": "missed, with an error in a change of 21% (23% among films), against a bar of 11% and 64% for predicting no change", "least_change_taken_as_resolved": "26%"}, "refractive index": {"bar": "missed, with an error in a change of 4.1% among films, against a bar of 3.5% and 19% for predicting no change", "least_change_taken_as_resolved": "7%"}, "dielectric constant κ": {"bar": "missed, with an error in a change of 37% (45% among films), against a bar of 15% and 90% for predicting no change", "least_change_taken_as_resolved": "57%"}, "mean bond length": {"bar": "missed, with an error in a change of 2.7% among films, against a bar of 2% and 22% for predicting no change", "least_change_taken_as_resolved": "4%"}, "mean coordination number": {"bar": "missed, with an error in a change of 13% (15% among films), against a bar of 10% and 69% for predicting no change", "least_change_taken_as_resolved": "17%"}}}, "atoms_in_the_cell": {"Ga": 7, "In": 3, "O": 52, "Zn": 37}, "density_g_per_cm3": 5.638, "youngs_modulus_gpa": 96.542, "mean_coordination": 4.319, "mean_bond_length_angstrom": 1.981, "formation_energy_ev_per_atom": -1.637, "static_dielectric_constant": 12.746, "refractive_index": 2.12, "bulk_modulus_gpa": 106.586, "shear_modulus_gpa": 35.782, "electronic_dielectric_constant": 4.211, "hse06_gap_between_levels_at_gamma_ev": 2.393, "failures": [], "structure_from_the_learned_potential": {"cubic_cell_side_angstrom": 10.671, "positions_angstrom": {"Ga": [[5.9, 10.418, 8.726], [1.981, 2.219, 4.132], [1.95, 4.468, 6.377], [3.947, 0.568, 2.88], [8.043, 3.511, 0.451], [2.893, 10.007, 5.57], [9.257, 1.278, 3.866]], "In": [[10.233, 1.36, 10.44], [6.825, 0.785, 1.374], [8.887, 6.408, 0.093]], "O": [[8.671, 2.992, 4.167], [1.19, 2.901, 5.664], [7.892, 7.298, 9.013], [0.588, 1.468, 8.5], [10.12, 5.497, 3.298], [8.502, 0.278, 2.527], [1.23, 6.151, 5.831], [3.109, 9.844, 1.776], [6.257, 10.063, 10.557], [9.827, 9.911, 10.575], [5.752, 6.223, 6.982], [4.814, 9.106, 8.204], [2.415, 0.268, 4.024], [4.608, 4.887, 2.036], [2.391, 4.412, 10.469], [0.121, 7.355, 8.598], [1.381, 9.138, 6.131], [8.745, 5.393, 6.508], [5.983, 3.302, 6.076], [0.091, 8.941, 2.96], [6.863, 5.58, 4.203], [9.548, 0.271, 5.458], [9.863, 3.265, 0.86], [1.904, 3.578, 2.772], [6.759, 8.683, 5.552], [7.992, 8.141, 0.94], [9.32, 7.921, 5.762], [3.229, 1.715, 9.492], [8.326, 4.637, 9.529], [2.183, 9.559, 9.527], [7.733, 5.24, 1.414], [8.116, 1.731, 10.277], [3.379, 0.658, 6.693], [5.281, 4.629, 9.404], [0.796, 4.487, 8.058], [3.478, 5.2, 5.088], [2.349, 6.901, 2.937], [5.686, 0.062, 3.069], [0.235, 6.885, 0.471], [3.959, 2.282, 4.118], [4.05, 1.756, 1.438], [8.924, 2.608, 7.233], [7.728, 10.217, 8.106], [0.306, 1.601, 3.323], [2.807, 6.688, 8.378], [3.35, 3.681, 7.391], [5.851, 1.495, 8.265], [1.311, 1.131, 0.854], [6.785, 2.806, 1.696], [4.382, 7.305, 0.19], [3.995, 8.564, 5.165], [5.467, 7.81, 2.573]], "Zn": [[4.162, 5.404, 7.913], [7.778, 1.635, 8.358], [2.407, 2.827, 0.972], [10.11, 5.95, 5.168], [1.923, 3.083, 8.878], [7.538, 6.86, 5.46], [3.569, 8.199, 9.366], [4.74, 2.816, 9.049], [9.202, 7.154, 7.582], [2.993, 0.271, 0.158], [5.361, 4.939, 5.378], [8.29, 4.611, 3.2], [1.16, 10.551, 2.403], [6.034, 8.287, 0.748], [1.28, 5.827, 9.556], [5.764, 9.058, 3.97], [9.242, 9.327, 1.801], [5.054, 3.071, 2.556], [9.572, 4.272, 8.04], [4.117, 5.328, 0.174], [7.829, 3.44, 5.85], [10.564, 9.21, 4.894], [8.207, 9.734, 6.284], [8.189, 9.179, 9.744], [3.028, 5.061, 3.148], [1.464, 7.57, 7.241], [0.528, 8.661, 10.011], [2.278, 0.405, 8.256], [4.434, 2.21, 6.157], [10.654, 3.61, 2.552], [10.559, 1.706, 6.662], [0.482, 6.975, 2.419], [6.81, 5.639, 8.612], [6.142, 6.02, 2.412], [5.252, 8.091, 6.686], [2.771, 7.062, 4.859], [3.573, 7.988, 1.923]]}}, "structure_relaxed_by_dft": {"cubic_cell_side_angstrom": 10.634, "positions_angstrom": {"Ga": [[5.84, 10.399, 8.681], [1.975, 2.205, 4.124], [1.951, 4.461, 6.362], [3.947, 0.56, 2.881], [8.009, 3.514, 0.435], [2.885, 9.973, 5.565], [9.207, 1.276, 3.851]], "In": [[10.194, 1.362, 10.416], [6.76, 0.816, 1.366], [8.861, 6.409, 0.059]], "O": [[8.662, 2.997, 4.171], [1.175, 2.898, 5.649], [7.84, 7.293, 8.968], [0.578, 1.462, 8.482], [10.079, 5.443, 3.277], [8.458, 0.296, 2.492], [1.217, 6.152, 5.823], [3.113, 9.801, 1.773], [6.186, 10.05, 10.518], [9.788, 9.892, 10.547], [5.735, 6.192, 6.942], [4.742, 9.092, 8.15], [2.398, 0.258, 4.013], [4.606, 4.869, 2.04], [2.401, 4.379, 10.425], [0.091, 7.338, 8.582], [1.355, 9.156, 6.168], [8.707, 5.371, 6.486], [5.975, 3.307, 6.049], [0.089, 8.897, 2.95], [6.838, 5.565, 4.171], [9.516, 0.266, 5.441], [9.841, 3.262, 0.827], [1.919, 3.536, 2.742], [6.737, 8.656, 5.547], [7.954, 8.119, 0.933], [9.292, 7.883, 5.72], [3.232, 1.687, 9.474], [8.313, 4.628, 9.477], [2.169, 9.508, 9.503], [7.71, 5.25, 1.38], [8.049, 1.725, 10.253], [3.362, 0.674, 6.676], [5.296, 4.611, 9.384], [0.809, 4.484, 8.036], [3.45, 5.169, 5.072], [2.327, 6.865, 2.93], [5.693, 0.071, 3.092], [0.247, 6.845, 0.47], [3.958, 2.265, 4.114], [4.118, 1.736, 1.424], [8.902, 2.595, 7.207], [7.682, 10.19, 8.079], [0.3, 1.589, 3.306], [2.79, 6.654, 8.344], [3.35, 3.656, 7.385], [5.816, 1.507, 8.182], [1.319, 1.116, 0.848], [6.811, 2.832, 1.767], [4.372, 7.263, 0.194], [3.97, 8.521, 5.147], [5.445, 7.79, 2.567]], "Zn": [[4.161, 5.382, 7.891], [7.747, 1.631, 8.321], [2.447, 2.788, 0.949], [10.074, 5.9, 5.14], [1.923, 3.059, 8.841], [7.521, 6.844, 5.414], [3.556, 8.155, 9.343], [4.723, 2.812, 9.015], [9.154, 7.141, 7.543], [3.005, 0.24, 0.155], [5.336, 4.926, 5.33], [8.23, 4.556, 3.15], [1.153, 10.503, 2.391], [5.999, 8.282, 0.743], [1.277, 5.805, 9.543], [5.748, 9.022, 3.968], [9.194, 9.298, 1.809], [5.062, 3.073, 2.606], [9.561, 4.243, 8.01], [4.12, 5.288, 0.182], [7.817, 3.476, 5.842], [10.538, 9.181, 4.879], [8.178, 9.712, 6.266], [8.143, 9.174, 9.716], [3.01, 5.035, 3.124], [1.444, 7.566, 7.236], [0.52, 8.633, 10.001], [2.256, 0.384, 8.228], [4.447, 2.197, 6.156], [10.628, 3.574, 2.535], [10.528, 1.688, 6.631], [0.461, 6.925, 2.416], [6.805, 5.611, 8.552], [6.136, 6.021, 2.371], [5.231, 8.051, 6.669], [2.749, 7.032, 4.846], [3.552, 7.943, 1.921]]}}, "run_times": ["r²SCAN response to a field in our DFT code, 4 runs (97 to 99 atoms): 24 to 31 s each on one H100."]}